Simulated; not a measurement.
{"series": "on bare Al(111): first MCl₅ dissociates at its bond to Cl; and in this step the fragment gives Cl to the face", "what_changes": "the central atom M", "about": "These values are gathered from the members' own records, and the series may have further members that aren't given here. A pair of members is compared in the methods that have both. The methods disagree on it if two put it in opposite orders, each by more than any stated margin, and it's otherwise too close to tell if one is within that margin. Signs are counted likewise. A percentage is null where the mean size is within the margin. Agreement between methods doesn't show that they're right.", "quantities": [{"quantity": "the reaction energy, in eV", "methods_and_checks": ["Plane-wave PAW DFT on slabs in the DFT code, with no zero-point terms. A learned potential proposed the structures, r²SCAN+rVV10 converged them, and any other method is a single point on those. This sort of step hasn't been checked against measurements. Where 17 of our saddles' energies from the gas were set against experiments, mostly for small molecules on silicon and metals, r²SCAN+rVV10 was off by 0.38 eV on average (70% of their mean size), and too low in 16. On the same structures the error was 0.30 eV (55%) in rev-vdW-DF2, 0.28 eV (51%) in RPBE. RPBE has no dispersion term, so can put a state that dispersion binds, as it does a large adsorbed molecule, far too high. The methods' agreement is therefore also counted without it."], "members": [{"member": "Mo", "note": "Its own record lists a doubt.", "r²SCAN+rVV10": 0.17, "rev-vdW-DF2": -0.49, "RPBE": -0.3}, {"member": "W", "note": "Its own record lists a doubt.", "r²SCAN+rVV10": 0.25, "rev-vdW-DF2": -0.49, "RPBE": -0.15}], "agreement": {"margin": 0.03, "all methods but RPBE": {"on_each_member's_sign": {"agree": 0, "disagree": 2}, "on_each_pair's_order": {"agree": 0, "disagree": 0, "too_close_to_tell": 1}}, "all methods": {"on_each_member's_sign": {"agree": 0, "disagree": 2}, "on_each_pair's_order": {"agree": 0, "disagree": 0, "too_close_to_tell": 1}}, "rev-vdW-DF2 against r²SCAN+rVV10": {"on_each_member's_sign": {"agree": 0, "disagree": 2}, "on_each_pair's_order": {"agree": 0, "disagree": 0, "too_close_to_tell": 1}, "mean_difference": -0.7, "mean_absolute_difference_as_percent_of_the_mean_size": 333.3, "mean_absolute_difference_in_changes_between_members_as_percent_of_their_mean_size": 100.0}, "RPBE against r²SCAN+rVV10": {"on_each_member's_sign": {"agree": 0, "disagree": 2}, "on_each_pair's_order": {"agree": 1, "disagree": 0}, "mean_difference": -0.435, "mean_absolute_difference_as_percent_of_the_mean_size": 207.1, "mean_absolute_difference_in_changes_between_members_as_percent_of_their_mean_size": 87.5}}}]}